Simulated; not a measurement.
{"formula": "La2AuScTe5", "space_group": "Cmc2_1", "property": "effective masses", "method": {"name": "r²SCAN+rVV10 without spin–orbit coupling or phonons, as the bare bands' conductivity masses, averaged over each edge's carriers at 300 K", "program": "The DFT code and BoltzTraP2 26.3.1"}, "notes": ["A carrier's mass is the harmonic mean over directions.", "The distance to the next band is the least at one k-point, among the states within 0.1 eV of the edge.", "Spin–orbit coupling on its heavy atoms can change the masses markedly.", "The remaining notes are on the crystal's structure and ground state.", "The ground state's band edges weren't searched for again with spin–orbit coupling, so its gap with that may be too wide. The ground state's two gaps alone don't show whether spin–orbit coupling has inverted the bands.", "Without spin–orbit coupling, a narrow gap in r²SCAN+rVV10 of a compound of Sb, Te, Hg or Tl can be too wide as well as too narrow."], "caution": "Some of these results are doubtful; see the notes after them.", "structure": {"cell": {"a": 4.347, "b": 18.966, "c": 12.997}, "sites": [["La", "4a", 0, 0.115, 0], ["La", "4a", 0, 0.1242, 0.3813], ["Au", "4a", 0, 0.4252, 0.2371], ["Sc", "4a", 0, 0.1871, 0.6803], ["Te", "4a", 0, 0.042, 0.6249], ["Te", "4a", 0, 0.2898, 0.0283], ["Te", "4a", 0, 0.3007, 0.343], ["Te", "4a", 0, 0.3484, 0.6885], ["Te", "4a", 0, 0.499, 0.9164]], "relaxed_in": "r²SCAN+rVV10", "starting_structure": "a calculated one from the Alexandria database"}, "values": {"electron_mass_mₑ": 0.58, "electron_masses_by_direction_mₑ": {"along a": 0.39, "along c": 0.68, "along b": 0.92}, "electron_density_of_states_mass_mₑ": 0.57, "effective_density_of_conduction_states_at_300_K_per_cm3": 1.1e+19, "conduction_bottom_at": "Γ", "distance_to_the_next_conduction_band_eV": 0.29, "hole_mass_mₑ": 0.29, "hole_masses_by_direction_mₑ": {"along a": 0.13, "along c": 0.55, "along b": 1.0}, "hole_density_of_states_mass_mₑ": 0.39, "effective_density_of_valence_states_at_300_K_per_cm3": 6.2e+18, "valence_top_at": "Γ", "distance_to_the_next_valence_band_eV": 0.48}, "ground_state": {"method": "r²SCAN+rVV10", "program": "dft", "energy_above_hull_meV_per_atom": 37, "magnetic_order": "none"}, "notes_on_the_results": {"notes": ["Spin–orbit coupling may invert these bands, which would make these masses false.", "The gap of these bands, 0.14 eV, is well under HSE06's with spin–orbit coupling, 0.38, so a light band's mass is probably too light."], "on_the_method": {"known_error": "These bands' gap is far from HSE06's, which our tests don't cover, and a light band's mass can then be off by a factor of two or more."}}, "run_times": {"this_property": ["r²SCAN+rVV10 single point with band energies, 6 runs (18 atoms, 80 k-points): from 28 s (bands at 28 k-points) to 2.8 min (bands at 320 k-points) on 16 vCPUs (AMD EPYC), summing to 9.5 min.", "BoltzTraP2, band interpolation and Boltzmann transport (18 atoms, 5 bands, 420 irreducible k-points): 11 s on 4 vCPUs (AMD EPYC).", "Together these used 2.5 vCPU-hours."]}}